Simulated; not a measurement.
{"formula": "NaSr2YF8", "space_group": "I-4m2", "property": "effective masses", "method": {"name": "r²SCAN without spin–orbit coupling or phonons, as the bare bands' conductivity masses, averaged over each edge's carriers at 300 K", "program": "The DFT code and BoltzTraP2 26.3.1", "known_error": "We have no test on bands as narrow as its holes', whose masses depend strongly on the functional, and whose real carriers often hop as small polarons, while in our tests the electrons' masses of 12 semiconductors were 8% off HSE06's."}, "notes": ["A carrier's mass is the harmonic mean over directions.", "The distance to the next band is the least at one k-point, among the states within 0.1 eV of the edge.", "Coordinates of k are in the reciprocal axes of the conventional cell.", "The remaining notes are on the crystal's structure and ground state.", "The gap of a halide in r²SCAN is typically 25 to 35% too narrow, by our tests."], "structure": {"cell": {"a": 5.613, "c": 11.229}, "sites": [["Na", "2a", 0, 0, 0], ["Sr", "2b", 0, 0, 0.5], ["Sr", "2c", 0, 0.5, 0.25], ["Y", "2d", 0, 0.5, 0.75], ["F", "16j", 0.2363, 0.2641, 0.6316]], "relaxed_in": "r²SCAN", "starting_structure": "a calculated one from the Alexandria database"}, "values": {"electron_mass_mₑ": 0.56, "electron_masses_by_direction_mₑ": {"in the ab plane": 0.56, "along c": 0.55}, "electron_density_of_states_mass_mₑ": 0.55, "effective_density_of_conduction_states_at_300_K_per_cm3": 1e+19, "conduction_bottom_at": "Γ", "distance_to_the_next_conduction_band_eV": 0.62, "hole_mass_mₑ": 3.8, "hole_masses_by_direction_mₑ": {"in the ab plane": 2.8, "along c": 14}, "hole_density_of_states_mass_mₑ": 4.2, "effective_density_of_valence_states_at_300_K_per_cm3": 2.1e+20, "valence_top_at": "zone-boundary point k = (0, 0, 1)", "distance_to_the_next_valence_band_eV": 0.04}, "ground_state": {"method": "r²SCAN", "program": "dft", "energy_above_hull_meV_per_atom": 21, "magnetic_order": "none"}, "run_times": {"this_property": ["r²SCAN single point with band energies, 2 runs (12 atoms, 75 k-points): 34 s (bands at 38 k-points) and 49 s (bands at 63 k-points) on 4 vCPUs (Intel Xeon).", "r²SCAN single point with band energies, 3 runs (12 atoms, 75 k-points): from 16 s to 42 s (both of those: bands at 320 k-points) on 16 vCPUs (Intel Xeon), summing to 84 s.", "BoltzTraP2, band interpolation and Boltzmann transport (12 atoms, 10 bands, 225 irreducible k-points): 6 s on 4 vCPUs (AMD EPYC).", "Together these used 28 vCPU-minutes."]}}